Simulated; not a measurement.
{"formula": "SrRu2O6", "space_group": "P6_3/mcm", "property": "surface energy and band edges", "of": {"face": "(1 0 -1 2)", "terminations": ["2 O, with Ru at 0.50 Å beneath it as cut", "2 O, with Ru at 0.50 Å beneath it as cut"]}, "method": {"name": "r²SCAN on a slab, with HSE06 for the band edges that are marked so", "program": "dft", "known_error": "Magnets with a gap are untested, and on ten faces of other crystals ionisation energies were on average 0.8 eV too low in r²SCAN and 0.4 eV off in HSE06, and up to 1.7 and 1.1 too low."}, "notes": ["The slab was started in the crystal's magnetic order, and no other was tried at the face.", "The band edges are the crystal's own, and leave out the face's states in the gap, which either side may hold.", "The moments are sizes, for each element's outermost atoms, however deep those lie. Each is within a sphere whose radius is about 0.4 of its atom's shortest bond, so a change in that bond at the face changes the value by that alone.", "The cut breaks 5.5 Ru–O (1.94 Å) and 5.5 Sr–O (2.53 Å) bonds per nm², for the two new faces together.", "The slab's two sides end in the same planes, but their atoms may lie differently, so its energy and stress are their means, and any pair of numbers has one for each.", "The slab's atoms weren't shaken in DFT, so any distortion that orders the orbitals at the face may have been missed. In our tests with a U on six faces whose ions have a choice of orbitals, shaking lowered two surface energies, by 12 and 23%.", "The slab is bare and stoichiometric. A learned potential (PET-OMat) chose its cut and starting positions, from which r²SCAN relaxed it, with its middle held. A reconstruction may have been missed.", "The remaining notes are on the crystal's structure and ground state.", "r²SCAN can choose the wrong magnetic order, or give one to a crystal that really has none."], "caution": "The crystal's structure or ground state is in some doubt; see the notes after the results.", "structure": {"cell": {"a": 5.203, "c": 10.598}, "sites": [["Sr", "2a", 0, 0, 0.25], ["Ru", "4d", "1/3", "2/3", 0], ["O", "12k", 0.3779, 0, 0.0994]], "relaxed_in": "r²SCAN", "starting_structure": "a calculated one from the Open Quantum Materials Database", "slab": {"atoms": 108, "thickness_A": 20.6, "surface_cell": {"a": 5.2, "b": 13.91, "gamma": 90.0}}}, "values": {"mean_surface_energy_J_per_m2": 0.88, "ionisation_energy_eV": [6.06, 5.97], "electron_affinity_eV": [5.0, 4.91], "ionisation_energy_hse06_eV": [7.11, 6.98], "electron_affinity_hse06_eV": [4.77, 4.64], "filled_surface_states_above_valence_top_eV": 0.53, "mean_tensile_surface_stress_averaged_over_directions_N_per_m": 0.5, "outer_atoms_move_out_from_slab_middle_A": [{"O": {"least": -0.08, "greatest": 0.28}}, {"O": -0.02}], "moment_within_spheres_of_topmost_atoms_μB": [{"Ru": 0.34}, {"Ru": 1.19}], "their_moment_within_spheres_in_the_crystal_μB": [{"Ru": 1.41}, {"Ru": 1.41}]}, "ground_state": {"method": "r²SCAN", "program": "dft", "energy_above_hull_meV_per_atom": 0, "magnetic_order": "antiferromagnetic"}, "notes_on_the_results": {"notes": ["The remaining notes are on the crystal's structure and ground state.", "Without a U, the gap in r²SCAN of a compound with moments on an open d shell can be several times too narrow.", "The ground state leaves out spin–orbit coupling, which is strong on Ru, and can change or remove the moments, and with them the order and any gap."]}, "run_times": {"this_property": ["The learned potential PET-OMat, first guess at the structure, which DFT may not use (18 atoms): 8 s on 4 vCPUs (AMD EPYC).", "The learned potential PET-OMat, screening and relaxations of candidate slabs, 4 runs: from 64 s (at most 96 atoms, 1 face) to 7.0 min (at most 96 atoms, 10 faces) on 16 vCPUs (AMD EPYC), summing to 14 min.", "r²SCAN relaxation in a fixed cell, 8 runs (spin-polarised, cell with vacuum): from 49 s (36 atoms, 8 k-points, 6 steps) to 5.4 min (108 atoms, 10 k-points, 8 steps) on 16 vCPUs (AMD EPYC), summing to 21 min.", "r²SCAN single point, 14 runs (spin-polarised): from 24 s (36 atoms, 8 k-points, cell with vacuum) to 3.6 min (108 atoms, 18 k-points, cell with vacuum) on 16 vCPUs (AMD EPYC), summing to 20 min.", "r²SCAN single point, 2 runs (18 atoms, spin-polarised): 78 s (144 k-points) and 2.3 min (180 k-points) on 4 vCPUs (AMD EPYC).", "r²SCAN single point with band energies, 4 runs (spin-polarised, cell with vacuum): from 4.2 min (90 atoms, 18 k-points, bands at 18 k-points) to 8.1 min (108 atoms, 18 k-points, bands at 18 k-points) on 16 vCPUs (AMD EPYC), summing to 24 min.", "r²SCAN single point with band energies (18 atoms, 32 k-points, bands at 1 k-point, spin-polarised): 18 s on 4 vCPUs (AMD EPYC).", "HSE06 single point with band energies (18 atoms, 32 k-points, bands at 1 k-point, spin-polarised): 52 s on 16 vCPUs (AMD EPYC).", "HSE06 single point, 4 runs (8 k-points, spin-polarised, cell with vacuum): from 2.8 min (36 atoms) to 14 min (72 atoms) on 16 vCPUs (AMD EPYC), summing to 30 min.", "Together these used 30 vCPU-hours.", "These runs were for 4 cuts of its faces together."]}}